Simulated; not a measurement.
{"formula": "Ag2Br4Cl", "space_group": "C2/m", "property": "band gap", "method": {"name": "HSE06, without phonons or spin–orbit coupling, but for the values that name the coupling", "program": "dft", "known_error": "In our tests on 80 compounds of Cu or Ag, HSE06 missed the measured gap by 0.35 eV on average, and was usually too narrow."}, "notes": ["HSE06's band edges were sought on its k-mesh, at points where the ground state's bands lie at or near their edges, and where its own levels pointed to a narrower gap. So a place that symmetry doesn't fix is usually taken from those bands, and is only rough.", "The change that spin–orbit coupling makes to the gap is from HSE06 made self-consistent with it.", "Coordinates of k are in the reciprocal axes of the conventional cell."], "caution": "The crystal's structure or ground state is in some doubt; see the notes after the results.", "values": {"band_gap_eV": 0.37, "gap_type": "indirect", "valence_top_at": "zone-boundary point k = (0, 0, 0.5)", "conduction_bottom_at": "zone-boundary point k = (0.5, 0.5, −0.5)", "least_direct_gap_eV": 0.56, "least_direct_gap_at": "near k = (0.01, 0.29, 0.49)", "band_gap_with_spin_orbit_eV": 0.36, "least_direct_gap_with_spin_orbit_eV": 0.56}, "structure": {"cell": {"a": 13.166, "b": 7.946, "c": 7.85, "beta": 109.96}, "sites": [["Ag", "2a", 0, 0, 0], ["Ag", "2c", 0, 0, 0.5], ["Ag", "4e", 0.25, 0.25, 0], ["Br", "4i", 0.2728, 0, 0.5396], ["Br", "4i", 0.3545, 0, 0.8735], ["Br", "8j", 0.0502, 0.2265, 0.74], ["Cl", "4i", 0.1999, 0, 0.2003]], "relaxed_in": "r²SCAN+rVV10", "starting_structure": "a calculated one from the Alexandria database"}, "ground_state": {"method": "r²SCAN+rVV10", "program": "dft", "energy_above_hull_meV_per_atom": 37, "band_gap_eV": 0.0, "magnetic_order": "none"}, "notes_on_the_results": {"notes": ["The remaining notes are on the crystal's structure and ground state.", "The crystal's relaxation began in space group P-1 with 14 atoms in the primitive cell, and ended within 0.03 Å of the higher symmetry of space group C2/m.", "By the formula's charges, there are holes on its Ag or its anions, which r²SCAN+rVV10 may spread too far. So the real crystal may have moments or a gap, as most other salts with such holes do in our calculations."]}, "run_times": {"this_property": ["HSE06 single point with band energies, 4 runs (14 atoms, 48 k-points): from 37 s (bands at 6 k-points) to 55 s (bands at 15 k-points) on 32 vCPUs (Intel Xeon), summing to 2.9 min.", "HSE06 single point with band energies, 7 runs (14 atoms): from 19 s (3×3×3 k-mesh, bands at 15 k-points) to 58 s (3×3×3 k-mesh, bands at 14 k-points) on 16 vCPUs, summing to 4.1 min.", "HSE06 single point (14 atoms, 48 k-points): 27 s on 32 vCPUs (Intel Xeon).", "HSE06 single point, 2 runs (14 atoms): 19 s (12 k-points) and 23 s (3×3×3 k-mesh) on 16 vCPUs (Intel Xeon).", "r²SCAN+SOC single point with band energies (14 atoms, 80 k-points, with a search for the band edges over many further k-points): 17 s on 16 vCPUs (AMD EPYC).", "HSE06+SOC single point with band energies, 2 runs (14 atoms, 3×3×3 k-mesh): 3.0 min (bands at 3 k-points) and 4.2 min (bands at 14 k-points) on 32 vCPUs (Intel Xeon).", "r²SCAN single point (14 atoms, 3×3×3 k-mesh): 15 s on 4 vCPUs (Intel Xeon).", "r²SCAN single point (14 atoms, 280 k-points): 33 s on 16 vCPUs (Intel Xeon).", "r²SCAN single point with band energies, 2 runs (14 atoms, 5×5×5 k-mesh): 13 s (bands at 365 k-points) and 22 s (bands at 36 k-points) on 16 vCPUs.", "Together these used 7.3 vCPU-hours."]}}